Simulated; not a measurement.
{"formula": "Na2Li2TcO4", "space_group": "C2/m", "property": "magnetic ground state among collinear orders", "method": {"name": "r²SCAN", "program": "dft", "known_error": "On insulators without a U in our tests, it told rightly whether a magnet has a net moment or is an antiferromagnet in 124 of 135, missed measured ordered moments by 0.4 μB on average, and gave an order to 9 of 22 that really have none. Its competing phases and elements may have used any of our builds. Put on one zero, their energies agreed within 0.13 meV per atom in nine of ten, but about one magnetic run in fifty ended in another state."}, "notes": ["The moments are spins alone, and a site's is that within a sphere whose radius is about 0.4 of its atom's shortest bond. That holds only a third to three quarters of a 4d or 5d ion's spin.", "A label such as O1 counts that element's sites, in the structure's order."], "caution": "Some of these results are doubtful; see the notes after them.", "values": {"magnetic_order": "antiferromagnetic", "kind_of_order_is_decided_in_this_method": true, "net_moment_μB_per_formula_unit": 0.0, "site_moments_μB": {"Tc": [1.7, -1.7], "O1": [0.11, -0.11], "O2": [0.09, -0.09, 0.0]}, "list_of_orders": [{"order": "the ground state's order (spins opposed in half of the Tc–Tc pairs at 3.14 Å, 1/4 at 5.59 Å, 1/4 at 6.25 Å and all at 6.27 Å)", "energy_meV_per_magnetic_atom": -9.6}, {"order": "spins opposed in half of the Tc–Tc pairs at 3.14 Å, 3/4 at 5.59 Å, 1/4 at 6.25 Å and all at 6.27 Å", "energy_meV_per_magnetic_atom": -9.6}, {"order": "spins opposed in half of the Tc–Tc pairs at 3.14 Å, 1/4 at 5.59 Å, 3/4 at 6.25 Å and all at 6.27 Å", "energy_meV_per_magnetic_atom": -9.3}, {"order": "spins opposed in half of the Tc–Tc pairs at 3.14 Å, 3/4 at 5.59 Å, 3/4 at 6.25 Å and all at 6.27 Å", "energy_meV_per_magnetic_atom": -9.2}, {"order": "spins opposed in all of the Tc–Tc pairs at 3.14 Å, half at 5.59 Å, half at 6.25 Å and none at 6.27 Å", "energy_meV_per_magnetic_atom": -7.2}, {"order": "parallel spins", "energy_meV_per_magnetic_atom": 0}]}, "structure": {"cell": {"a": 10.764, "b": 3.109, "c": 7.689, "beta": 128.35}, "sites": [["Na", "4i", 0.1736, 0, 0.7853], ["Li", "4i", 0.3441, 0, 0.6213], ["Tc", "2a", 0, 0, 0], ["O", "4i", 0.2154, 0, 0.3022], ["O", "4i", 0.4376, 0, 0.111]], "relaxed_in": "r²SCAN", "starting_structure": "a calculated one from the Alexandria database"}, "ground_state": {"method": "r²SCAN", "program": "dft", "energy_above_hull_meV_per_atom": 21}, "notes_on_the_results": {"notes": ["By their coarse meshes of k-points, the list's energies can be several meV off.", "Spins are opposed in half of the Tc–Tc pairs at 3.11 Å. The spins form (1 1 −1) layers 2.9 Å apart, two up and two down.", "This is the lowest state found from ten collinear starts. The list's distances and energies, per Tc, are from rougher runs with fewer k-points, on the structure relaxed from parallel spins. With the two compared states relaxed and with the full k-points, this state lies 18.8 meV per Tc below parallel spins. The list leaves out further states, from +0.1 up.", "In its magnetic order, a distortion shifts atoms by up to 0.03 Å, which is averaged out in the structure that is given.", "Without a U, the gap in r²SCAN of a compound with moments on an open d shell can be several times too narrow."]}}